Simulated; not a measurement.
{"formula": "Mg2AuGa2", "space_group": "C2/m", "property": "plasma frequency and Fermi velocity", "method": {"name": "r²SCAN", "program": "The DFT code and BoltzTraP2 26.3.1", "known_error": "In our tests on 28 metals, its plasma frequencies missed the measured ones by 13% in the median and were mostly too high, most of all in the magnets Fe and FeSn, at 1.7 and 2.6 times the measured."}, "notes": ["BoltzTraP2 interpolated the bands from 6697 irreducible k-points. The sums over the Fermi surface are at 300 K, without spin–orbit coupling. The plasma frequency is Drude's, unscreened. All electrons are taken to have one mean free path λ, which isn't calculated. Correlations that make electrons heavier are left out."], "structure": {"cell": {"a": 12.749, "b": 3.643, "c": 8.478, "beta": 109.28}, "sites": [["Mg", "4i", 0.1446, 0, 0.4899], ["Mg", "4i", 0.1449, 0, 0.9064], ["Au", "4i", 0.2422, 0, 0.2437], ["Ga", "4i", 0.42, 0, 0.8457], ["Ga", "4i", 0.4593, 0, 0.3445]], "relaxed_in": "r²SCAN", "starting_structure": "a calculated one from the Alexandria database"}, "values": {"plasma_frequency_eV": 5.92, "rms_fermi_velocity_1e5_m_per_s": 9.4, "resistivity_times_mean_free_path_1e-16_ohm_m2": 14.2, "lowest_plasma_frequency_eV": 4.77, "highest_plasma_frequency_eV": 7.32, "resistivity_times_mean_free_path_along_best_axis_1e-16_ohm_m2": 10.1, "resistivity_times_mean_free_path_along_worst_axis_1e-16_ohm_m2": 19.9}, "ground_state": {"method": "r²SCAN", "program": "dft", "energy_above_hull_meV_per_atom": 22, "magnetic_order": "none"}, "notes_on_the_results": {"notes": ["The plasma frequency is 7.32 eV along b, 5.38 at 5° from [10−1] and 4.77 at 19° from [101], with a root mean square of 5.92. On their own k-mesh, these sums have 0.28 states per eV and atom at the Fermi level.", "The resistivity times λ is 10.1 × 10⁻¹⁶ Ω m² along b, 16.1 along [10−1] and 19.9 at 25° from [101], with a harmonic mean of 14.2."]}, "run_times": {"this_property": ["r²SCAN single point with band energies, 13 runs (10 atoms, 288 k-points): from 10 s (bands at 138 k-points) to 33 s (bands at 1,674 k-points) on 16 vCPUs, summing to 4.9 min.", "BoltzTraP2, band interpolation and Boltzmann transport, 4 runs (10 atoms, 6 bands): from 12 s (314 irreducible k-points) to 35 s (2,378 irreducible k-points) on 4 vCPUs (Intel Xeon), summing to 75 s.", "BoltzTraP2, band interpolation and Boltzmann transport (10 atoms, 6 bands, 6,697 irreducible k-points): 2.0 min on 32 vCPUs (Intel Xeon).", "Together these used 2.5 vCPU-hours."]}}